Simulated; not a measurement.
{"formula": "Bi3AsO7", "space_group": "C222_1", "property": "orbital make-up of the electronic states", "method": {"name": "r²SCAN, with Löwdin's projections of the states", "program": "our DFT code", "known_error": "In our tests on 61 crystals, our DFT code and VASP agreed within 0.05 eV on a centre and 1 point on a share nine times in ten, but another choice of orbitals often changes a share by 10 to 60% of itself, and typically moves a centre by 0.1 eV, or by 0.3 for an early metal's d and 0.7 for a metal's p."}, "notes": ["Our DFT code projects the states on free atoms' orbitals, made orthogonal by Löwdin's method, and our own script averages over energy, so counts and shares are approximate.", "A shell's centre is the mean energy of the middle 80% of its filled states, over all its element's atoms, and its marks are the means around their 10% and 90% points. Its count includes its share of the bonds, so a formally empty shell has one too.", "What a shell has below the lowest energy that is counted, as in the 2s bands of N, O and F, is left out, so its count can be short.", "Energies are from the valence-band top, and states are counted down to −12 eV, or −17 for Bi 6s and As 4s. A shell may have gaps between its marks, so its centre is a mean and needn't be a level. Weight in a distant band can pull a mark far out, and the centre too.", "The shares of the highest filled and the lowest empty state are means over any states that are degenerate with them. Those within 0.3 eV can differ, since a flatter band nearby can outweigh that state.", "The rest of the states lies in shells that aren't named, such as most elements' outer s, or in no orbital, as between the atoms.", "These states are calculated without spin–orbit coupling, which would split Bi 6p.", "The remaining notes are on the crystal's structure and ground state.", "With spin–orbit coupling a gap in r²SCAN is usually too narrow, so it needn't be nearer the real one than the gap without."], "structure": {"cell": {"a": 7.668, "b": 10.737, "c": 7.44}, "sites": [["Bi", "4a", 0.0446, 0, 0], ["Bi", "8c", 0.2356, 0.264, 0.76], ["As", "4a", 0.5025, 0, 0], ["O", "4b", 0, 0.1322, 0.25], ["O", "4b", 0, 0.5514, 0.25], ["O", "4b", 0, 0.8634, 0.25], ["O", "8c", 0.1596, 0.3779, 0.0361], ["O", "8c", 0.1859, 0.387, 0.4686]], "relaxed_in": "r²SCAN", "starting_structure": "a calculated one from the Alexandria database"}, "values": {"filled_shells": {"Bi 6s": {"electrons_per_atom": 1.8, "centre_eV": -8.47, "lower_mark_eV": -10.8, "upper_mark_eV": -0.7}, "Bi 6p": {"electrons_per_atom": 1.3, "centre_eV": -4.35, "lower_mark_eV": -6.2, "upper_mark_eV": -2.4}, "As 4s": {"electrons_per_atom": 0.7, "centre_eV": -10.21, "lower_mark_eV": -11.3, "upper_mark_eV": -7.0}, "As 4p": {"electrons_per_atom": 1.2, "centre_eV": -6.04, "lower_mark_eV": -8.1, "upper_mark_eV": -3.8}, "O 2p": {"electrons_per_atom": 5.0, "centre_eV": -3.21, "lower_mark_eV": -7.0, "upper_mark_eV": -1.0}}, "shares_within_0.3_eV_of_the_valence_band_top_percent": {"O 2p": 76, "Bi 6s": 20, "Bi 6p": 2, "the rest": 2}, "shares_within_0.3_eV_of_the_conduction_band_bottom_percent": {"Bi 6p": 37, "O 2p": 24, "As 4s": 18, "As 4p": 2, "Bi 6s": 1, "the rest": 17}, "shares_of_the_highest_filled_state_percent": {"O 2p": 77, "Bi 6s": 21, "Bi 6p": 1, "the rest": 1}, "shares_of_the_lowest_empty_state_percent": {"Bi 6p": 39, "O 2p": 21, "As 4s": 19, "Bi 6s": 1, "the rest": 20}}, "ground_state": {"method": "r²SCAN", "program": "our DFT code", "energy_above_hull_meV_per_atom": 121, "magnetic_order": "none"}, "notes_on_the_results": {"notes": ["The remaining notes are on the crystal's structure and ground state.", "Another structure of this formula, one built by analogy with a form of Bi₃SbO₇, in space group P-1, lies 58 meV per atom below the crystal.", "Without spin–orbit coupling, a wide gap in r²SCAN of an oxide of Bi is typically within about 10% of the measured edge of absorption."]}, "run_times": {"this_property": ["Our DFT code, r²SCAN single point with density of states (22 atoms, 4×4×4 k-mesh, 648-point k-mesh for the density of states): 77 s on 16 vCPUs (Intel Xeon)."]}}